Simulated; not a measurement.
{"formula": "AuSn4", "space_group": "Ccce", "property": "dilute substitutional solute", "of": {"solute": "Co"}, "method": {"name": "r²SCAN supercell, relaxed in a fixed cell and corrected for its strain", "program": "dft", "known_error": "In pure non-magnetic metals, plain r²SCAN missed 22 measured heats of solution by 0.13 eV on average and up to 0.5, 32 changes of volume by 0.6 Å³ and up to 3.8, with transition metals' the worst, and 18 bindings with a vacancy by 0.07 eV and up to 0.2, and all three heats at saturation were 0.3 to 0.7 eV too high; no compound was checked."}, "notes": ["One atom of Co took the place of one of Au or Sn in a supercell of 60 atoms that repeats every 11.9 Å, and the atoms were relaxed in the fixed cell. Each of two unlike sites was calculated.", "The values leave out spin–orbit coupling.", "The remaining notes are on the crystal's structure and ground state.", "r²SCAN puts grey tin, the reference for Sn, about 0.1 eV per atom too far below white tin, the metal (against the real difference in Mehl et al., arXiv:2010.07168). So a metal's formation energy can be about 0.1 eV too high for each Sn atom, as our fit to measured intermetallics also finds, with a wide scatter. That changes its energy above the hull only where elemental Sn is a competing phase."], "values": {"replaces": "Au", "heat_of_solution_from_its_element_eV": 0.0, "chemical_potential_of_the_replaced_atom_for_that_heat_from_its_element_eV": -0.29, "heat_of_solution_at_saturation_eV": 0.0, "change_of_volume_Å3_per_solute_atom": -15.1}, "structure": {"origin_choice": 2, "cell": {"a": 6.577, "b": 11.853, "c": 6.538}, "sites": [["Au", "4a", 0, 0.25, 0.25], ["Sn", "16i", 0.1647, 0.1194, 0.5852]], "relaxed_in": "r²SCAN", "starting_structure": "a measured one from the Crystallography Open Database"}, "ground_state": {"method": "r²SCAN", "program": "dft", "energy_above_hull_meV_per_atom": 85, "magnetic_order": "none"}, "notes_on_the_results": {"notes": ["Its heat of solution on Au is 0.00 eV, counted from ferromagnetic fcc Co (space group Fm-3m, lower in r²SCAN than its usual form). By these energies the host lies above a mixture of other phases, and so can't grow in equilibrium. The conditions that those would set stand in for its growth, with a chemical potential, counted from the element at 0 K, of −0.29 eV for Au. The heat would be 1.02 eV on Sn. None of the compounds of Co that were calculated would form first in that growth, so the heat at saturation is the same. With little or no cost even then, it may dissolve far beyond the dilute limit, or form a compound that isn't listed. The host lies 85 meV per atom above its competing phases of other formulas, and is taken as level with them for the chemical potentials, which is a convention: setting them by the host and some of those phases could move a heat by many times that much. r²SCAN puts the magnetic metal Co too low in energy beside many of its compounds, so a heat that is counted from it may be some tenths of an eV too high, above all where the solute loses its moment.", "With the Co on Au, relaxing moves the nearest atoms: 8 Sn by 0.20 Å inwards. The Co stays on the site, and as nearest neighbours has 8 Sn at 2.69 Å. By the cell's stress and the host's bulk modulus, each atom of Co would shrink the crystal by 15.1 Å³, or 59% of a mean atom's volume. For the fixed cell's strain, 0.02 eV has been taken off its energy there. The Co has next to no moment.", "On Sn the Co would change the volume by −4.0 Å³, ends 1.82 Å off the site, and has 6 Sn at 2.51 to 2.81 Å and 1 Au at 2.70 Å.", "No site between the atoms was calculated. Each cell was relaxed again after the Co had been pushed 0.3 Å off its place, so that no symmetry could hold it. That gained no more than 0.02 eV. A lower form may still have been missed. Zero-point motion and the entropy of vibrations are left out.", "The remaining notes are on the crystal's structure and ground state.", "The crystal's relaxation began in space group Aea2 with 10 atoms in the primitive cell, and ended within 0.03 Å of the higher symmetry of space group Ccce."]}, "run_times": {"this_property": ["Choice of a supercell: 2 s on 16 vCPUs (Intel Xeon).", "r²SCAN single point, 7 runs: from 13 s (10 atoms, 750 k-points) to 6.9 min (60 atoms, 5×5×5 k-mesh) on 16 vCPUs (AMD EPYC), summing to 17 min.", "r²SCAN relaxation in a fixed cell, 9 runs (60 atoms, 16 k-points): from 1.9 min (4 steps) to 15 min (spin-polarised, 7 steps) on 16 vCPUs (AMD EPYC), summing to 43 min.", "Together these used 16 vCPU-hours.", "Its runs, timed or not, include those on the perfect crystal, but not any shared ones behind its elements' energies and its competing phases."]}}